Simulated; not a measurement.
{"formula": "Sr2LaZn", "space_group": "P4mm", "property": "electric field gradients and quadrupole couplings", "method": {"name": "r²SCAN", "program": "dft", "known_error": "These runs use the DFT code's usual PAW data, as the ground state did."}, "notes": ["The gradients are for atoms at rest. Vzz is the tensor's principal value of largest size. A coupling is the size of eQVzz/h, for the isotope's tabulated quadrupole moment Q (Stone, IAEA, INDC(NDS)-0833, 2021). A site's number counts its element's sites in the structure's order.", "The gradients are those of the magnetic state, whose order, uneven filling of the orbitals or slight distortion can give a site a gradient or an asymmetry that the structure's symmetry forbids. Where it makes a site's atoms differ, the largest is given. An NQR line leaves out the hyperfine field of that order, which would split it.", "The remaining notes are on the crystal's structure and ground state.", "r²SCAN can give a metal moments that are too large, or that the real one lacks, and can choose the wrong order."], "caution": "Some of these results are doubtful; see the notes after them.", "structure": {"cell": {"a": 3.923, "c": 10.222}, "sites": [["Sr", "1a", 0, 0, 0], ["Sr", "1b", 0.5, 0.5, 0.3426], ["La", "1a", 0, 0, 0.6497], ["Zn", "1b", 0.5, 0.5, 0.8015]], "relaxed_in": "r²SCAN", "starting_structure": "a calculated one from the Alexandria database"}, "values": {"sites": {"Sr1": {"Vzz_1e21_V_per_m2": -0.92, "asymmetry": 0.0, "isotope": "87Sr", "quadrupole_coupling_size_MHz": 6.8, "highest_NQR_line_MHz": 1.13}, "Sr2": {"Vzz_1e21_V_per_m2": -1.87, "asymmetry": 0.0, "isotope": "87Sr", "quadrupole_coupling_size_MHz": 13.8, "highest_NQR_line_MHz": 2.3}, "La": {"Vzz_1e21_V_per_m2": 4.41, "asymmetry": 0.0, "Vzz_axis": "along c", "isotope": "139La", "quadrupole_coupling_size_MHz": 22.0, "highest_NQR_line_MHz": 4.71}, "Zn": {"Vzz_1e21_V_per_m2": 0.66, "asymmetry": 0.0, "isotope": "67Zn", "quadrupole_coupling_size_MHz": 1.95, "highest_NQR_line_MHz": 0.585}}}, "ground_state": {"method": "r²SCAN", "program": "dft", "energy_above_hull_meV_per_atom": null, "magnetic_order": "ferromagnetic"}, "notes_on_the_results": {"notes": ["At Sr1, Sr2 and Zn, a coarser mesh of k-points may change the gradient by up to a quarter, or by 0.04 × 10²¹ V/m² where it is small.", "The remaining notes are on the crystal's structure and ground state.", "We don't give the energy above the hull, which is in doubt."]}, "run_times": {"this_property": ["r²SCAN single point with electric field gradients (4 atoms, 6,400 k-points, spin-polarised): 4.1 min on 16 vCPUs (Intel Xeon).", "r²SCAN single point with electric field gradients on a coarser k-mesh as a check (4 atoms, 2,560 k-points, spin-polarised): 7.6 min on 4 vCPUs (Intel Xeon).", "Together these used 96 vCPU-minutes."]}}